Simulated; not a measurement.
{"molecule": "HfF3", "what": "How hafnium trifluoride ionises, takes up an electron and breaks into ions, in the gas", "formula": "F3Hf", "about": "Each species is calculated as one molecule in vacuum, in its lowest form found. Molecules are chosen to fill series, and some have never been made.", "series": ["The ions of MF3, in the gas", "The ions of HfF2X, in the gas", "The ions of HfX3, in the gas", "The ions of HfCp₃₋ₙFₙ, in the gas", "The ions of HfH₃₋ₙFₙ, in the gas", "The ions of HfMe₃₋ₙFₙ, in the gas", "The ions of HfFₙ, in the gas", "The ions of HfF₃₋ₙClₙ, in the gas", "The ions of HfF₃₋ₙ(NH2)ₙ, in the gas", "The ions of HfF₃₋ₙ(NMe2)ₙ, in the gas", "The ions of HfF₃₋ₙ(OH)ₙ, in the gas", "Ions by the loss of F from MF3, in the gas", "Ions by the loss of F from HfF2X, in the gas", "Ions by the loss of X from HfF2X, in the gas", "Ions by the loss of X from HfX3, in the gas", "Ions by the loss of F from HfCp₃₋ₙFₙ, in the gas", "Ions by the loss of F from HfH₃₋ₙFₙ, in the gas", "Ions by the loss of F from HfFₙ, in the gas", "Ions by the loss of F from HfF₃₋ₙClₙ, in the gas", "Ions by the loss of F from HfF₃₋ₙ(NMe2)ₙ, in the gas", "Ions by the loss of F from HfF₃₋ₙ(OH)ₙ, in the gas"], "method": {"program": "PySCF 2.15.1, with density fitting. Our own code converges most of its orbitals, by direct minimisation, moves the atoms, and does some of its sums in a faster order.", "structures": "Relaxed in ωB97X-D3(BJ) and def2-TZVP (def2-SVP on C and H past 12 atoms), with core potentials beyond Kr, and with diffuse s and p functions for an anion. Differences of its forces gave the harmonic vibrations. Hirshfeld's charges and spins rest on spherical, spin-restricted Hartree–Fock atoms in their ground configurations, with fractional fillings.", "search": "A neutral's shapes, conformers and spins were searched with the learned potential OrbMol-v2, and then with DFT. Each ion was relaxed in its likely spins, first in def2-SVP, from the neutral's structure, from forms that the potential proposed and, with up to 8 atoms, from stretched and bent ones. It's the lowest form that any start reached, even if its bonds changed. Other isomers weren't searched for, and may lie lower.", "energies": "Differences of single points on those structures, with all electrons and scalar relativity (X2C), in x2c-TZVPPall with diffuse s, p and d functions (on H, x2c-TZVPall with a diffuse s). Each electronic state is the lowest found in ωB97X-D3(BJ), and the other methods start from it. Open shells are unrestricted, and so is a singlet where that was found to lower it. The main method is ωB97M-V, whose VV10 term is added after convergence, and B2GP-PLYP is a double hybrid. Each species has the spin that is lowest in ωB97M-V, unless all three other functionals put another lower. PBE0, and r²SCAN more so, tend to spread a hole or an extra electron too widely, which makes such ions too stable. An anion counts only if it holds its electron, in ωB97M-V and at its own structure, since the energy of one that doesn't depends on the basis.", "CCSD(T)": "On BHandHLYP's determinant of the same state, in x2c-QZVPPall with diffuse s to f functions (on H, x2c-TZVPPall with diffuse s and p). The empty orbitals are cut to the natural ones with fillings over about 10⁻⁴, and MP2 adds the rest. The valence is correlated, with the outer core of groups 1 to 12 and the filled d shell of groups 13 and 14. It isn't extrapolated to a complete basis.", "shared_terms": "Every method's value includes the same spin–orbit shift, from two-component X2C with Boettger's screening, in a split-valence basis, with 30% exact and 70% non-collinear Slater exchange, whose spin part is scaled where a transition metal's spin would otherwise change. In tests that scaling itself lowered a state by up to 0.14 eV (2% of an ionisation energy), and which states had it isn't recorded. The shift can also miss much of a degenerate level's lowering, which matters most in small radicals of heavy metals. Adiabatic values and thresholds are for 0 K, with the same unscaled zero-point energies. Vertical ones have none. An affinity is positive where the anion lies below the neutral.", "neutrals_whose_search_was_refined_in_PBE0-D3(BJ)_in_dft": ["HfF3", "HfF2"]}, "checks_against_measurements": ["On 24 measured vertical ionisation energies of transition metals' compounds (d⁰ and d¹⁰ halides and oxides, metallocenes and two carbonyls), ωB97M-V is off by a mean of 0.22 eV (2.3%), which passes the limit of 5% that was set beforehand, as do its trends. It had no case like this one, so this counts as unchecked.", "On 23 measured adiabatic ionisation energies of transition metals' compounds (small oxides, carbonyls, Cp compounds and three monofluorides), ωB97M-V is off by a mean of 0.22 eV (2.9%), which passes the limit of 5% that was set beforehand, as do its trends. It had no case like this one, so this counts as unchecked.", "On 36 measured adiabatic electron affinities of transition metals' compounds (mostly oxides and carbonyls, with only two halides), ωB97M-V is off by a mean of 0.20 eV (9.8%), which passes the limit of 12% that was set beforehand, as do its trends. It had no case like this one, so this counts as unchecked.", "On 14 measured vertical detachment energies (two thirds of them of metal halides' closed-shell anions), ωB97M-V is off by a mean of 0.13 eV (2.7%), but that is too few to judge. It gave no value for 1 more. Its mean signed error is -2.0%, and its largest is 0.22 eV. Its differences between related molecules are 17% off, and 5 of the 5 that are clearly not zero have the right sign. The other methods' mean errors are PBE0-D3(BJ) 11.1% on 14, r²SCAN-D4 15.0% on 14, B2GP-PLYP-D3(BJ) 5.4% on 14, CCSD(T) 1.2% on 14.", "On 16 measured thresholds of dissociative ionisation (of halomethanes, three hydrides and three carbonyls), ωB97M-V is off by a mean of 0.25 eV (2.1%), which passes the limit of 3% that was set beforehand, as do its trends. It had no case like this one, so this counts as unchecked.", "Vertical affinities and the other thresholds have no check of their own."], "check_of_the_search": "120 of these molecules, of up to 25 atoms, were drawn at random and calculated again from other starts, with twice the search. Of 63 main-group ones, 59 kept their ionisation energies and adiabatic affinity within 0.05 eV (about 0.5% of an ionisation energy), and in 1 a value changed by over 0.2 eV or only one search found the ion. Of 57 with a transition metal, 54 kept their ionisation energies and adiabatic affinity within 0.05 eV (about 0.5% of an ionisation energy), and in none a value changed by over 0.2 eV or only one search found the ion.", "check_in_a_second_code": "Psi4 1.11 repeated ωB97M-V's single points for 56 small molecules drawn at random, from its own first guess and with no search for the electronic state. Of 99 adiabatic ionisation energies and affinities, 88 agree within 0.02 eV (about 0.2% of an ionisation energy, or 1% of an affinity), and 9 differ by over 0.1 eV. In 8 of those Psi4's total energies are the higher, as they would be if it stopped in a higher state. The median difference is 0.3 meV. ", "ionisation": {"vertical_ionisation_energy": {"eV": {"ωB97M-V": 8.34, "PBE0-D3(BJ)": 8.46, "r²SCAN-D4": 8.49, "B2GP-PLYP-D3(BJ)": 8.38, "CCSD(T)": 8.32}, "agreement": "They agree on its sign, and span 0.17 eV (2% of ωB97M-V's).", "of_which_eV": {"spin–orbit": 0.01}}, "adiabatic_ionisation_energy": {"eV": {"ωB97M-V": 7.99, "PBE0-D3(BJ)": 8.05, "r²SCAN-D4": 8.05, "B2GP-PLYP-D3(BJ)": 8.05, "CCSD(T)": 8.03}, "agreement": "They agree on its sign, and span 0.06 eV (1% of ωB97M-V's).", "of_which_eV": {"zero-point": 0.03, "spin–orbit": -0.04}}, "the_ion's_relaxation_from_the_neutral's_structure_in_ωB97M-V_eV": -0.32, "the_orbital_that_is_emptied_in_ωB97M-V": {"percent_on": {"Hf 5d": 50, "Hf 6s": 44, "beyond the free atoms' filled and partly filled shells": 6}, "rms_radius_Å": 1.6, "without_that_electron_it_is_a": "singlet"}}, "attachment": {"vertical_electron_affinity": {"eV": {"ωB97M-V": 1.23, "PBE0-D3(BJ)": 1.15, "r²SCAN-D4": 1.04, "B2GP-PLYP-D3(BJ)": 1.23, "CCSD(T)": 1.3}, "agreement": "They agree on its sign, and span 0.26 eV (21% of ωB97M-V's).", "of_which_eV": {"spin–orbit": 0.0}}, "adiabatic_electron_affinity": {"eV": {"ωB97M-V": 1.24, "PBE0-D3(BJ)": 1.12, "r²SCAN-D4": 1.02, "B2GP-PLYP-D3(BJ)": 1.23, "CCSD(T)": 1.33}, "agreement": "They agree on its sign, and span 0.31 eV (25% of ωB97M-V's).", "of_which_eV": {"zero-point": 0.02, "spin–orbit": -0.01}}, "anion's_vertical_detachment_energy": {"eV": {"ωB97M-V": 1.33, "PBE0-D3(BJ)": 1.24, "r²SCAN-D4": 1.13, "B2GP-PLYP-D3(BJ)": 1.31, "CCSD(T)": 1.4}, "agreement": "They agree on its sign, and span 0.27 eV (20% of ωB97M-V's).", "of_which_eV": {"spin–orbit": 0.0}}, "the_ion's_relaxation_from_the_neutral's_structure_in_ωB97M-V_eV": 0.0, "the_extra_electron's_orbital_in_the_relaxed_anion_in_ωB97M-V": {"percent_on": {"Hf 6s": 59, "Hf 5d": 35, "beyond the free atoms' filled and partly filled shells": 5}, "rms_radius_Å": 2.1, "without_that_electron_it_is_a": "doublet"}}, "breaking": {"a_threshold_is": "The least energy that an electron has to bring, for two parts at rest in their lowest forms. An ion can appear later than that, since no barrier or rate of breaking is calculated, and attachment happens only at the molecule's resonances, which aren't calculated either. A negative threshold means that the step gives out energy. To break a bond into neutrals or an ion pair, an electron usually has to excite the molecule first, which can take several eV more than the energy given. Only the breaks that are listed were calculated, and another, such as one within a ligand or the loss of H2 or HX, may need less.", "breaks": [{"parts": [{"species": "HfF2", "name": "hafnium difluoride", "spins": {"HfF2": "singlet", "HfF2⁺": "doublet", "HfF2⁻": "doublet"}, "in_ωB97M-V_eV": {"adiabatic ionisation energy": 7.78, "adiabatic electron affinity": 0.79}}, {"species": "F", "name": "fluorine atom", "spins": {"F": "doublet", "F⁺": "triplet", "F⁻": "singlet"}, "in_ωB97M-V_eV": {"adiabatic ionisation energy": 17.43, "adiabatic electron affinity": 3.34}}], "thresholds": [{"bond dissociation energy at 0 K": "HfF3 → HfF2 + F", "eV": {"ωB97M-V": 6.57, "PBE0-D3(BJ)": 6.75, "r²SCAN-D4": 6.95, "B2GP-PLYP-D3(BJ)": 6.69, "CCSD(T)": 6.55}, "agreement": "They agree on its sign, and span 0.40 eV (6% of ωB97M-V's).", "of_which_eV": {"zero-point": -0.05, "spin–orbit": -0.03}}, {"dissociative ionisation": "e⁻ + HfF3 → HfF2⁺ + F + 2 e⁻", "eV": {"ωB97M-V": 14.35, "PBE0-D3(BJ)": 14.27, "r²SCAN-D4": 14.44, "B2GP-PLYP-D3(BJ)": 14.38, "CCSD(T)": 14.41}, "agreement": "They agree on its sign, and span 0.17 eV (1% of ωB97M-V's).", "of_which_eV": {"zero-point": -0.04, "spin–orbit": -0.01}, "dissociation_energy_of_HfF3⁺_into_these_in_ωB97M-V_eV": 6.36}, {"dissociative ionisation": "e⁻ + HfF3 → HfF2 + F⁺ + 2 e⁻", "eV": {"ωB97M-V": 24.0, "PBE0-D3(BJ)": 24.18, "r²SCAN-D4": 24.48, "B2GP-PLYP-D3(BJ)": 24.06, "CCSD(T)": 23.87}, "agreement": "They agree on its sign, and span 0.61 eV (3% of ωB97M-V's).", "of_which_eV": {"zero-point": -0.05, "spin–orbit": -0.03}, "dissociation_energy_of_HfF3⁺_into_these_in_ωB97M-V_eV": 16.01}, {"dissociative attachment": "e⁻ + HfF3 → HfF2⁻ + F", "eV": {"ωB97M-V": 5.78, "PBE0-D3(BJ)": 5.84, "r²SCAN-D4": 6.1, "B2GP-PLYP-D3(BJ)": 5.86, "CCSD(T)": 5.78}, "agreement": "They agree on its sign, and span 0.32 eV (6% of ωB97M-V's).", "of_which_eV": {"zero-point": -0.07, "spin–orbit": -0.06}, "dissociation_energy_of_HfF3⁻_into_these_in_ωB97M-V_eV": 7.02}, {"dissociative attachment": "e⁻ + HfF3 → HfF2 + F⁻", "eV": {"ωB97M-V": 3.24, "PBE0-D3(BJ)": 3.53, "r²SCAN-D4": 3.67, "B2GP-PLYP-D3(BJ)": 3.34, "CCSD(T)": 3.2}, "agreement": "They agree on its sign, and span 0.47 eV (15% of ωB97M-V's).", "of_which_eV": {"zero-point": -0.05, "spin–orbit": -0.03}, "dissociation_energy_of_HfF3⁻_into_these_in_ωB97M-V_eV": 4.48}, {"ion pair": "e⁻ + HfF3 → HfF2⁺ + F⁻ + e⁻", "eV": {"ωB97M-V": 11.02, "PBE0-D3(BJ)": 11.05, "r²SCAN-D4": 11.15, "B2GP-PLYP-D3(BJ)": 11.02, "CCSD(T)": 11.06}, "agreement": "They agree on its sign, and span 0.13 eV (1% of ωB97M-V's).", "of_which_eV": {"zero-point": -0.04, "spin–orbit": 0.0}}]}], "notes": ["In ωB97M-V the lowest dissociative ionisation here is e⁻ + HfF3 → HfF2⁺ + F + 2 e⁻, at 14.35 eV. It's the lowest in the other methods too.", "In ωB97M-V the lowest dissociative attachment here is e⁻ + HfF3 → HfF2 + F⁻, at 3.24 eV. It's the lowest in the other methods too."]}, "structures": [{"species": "HfF3", "spin": "doublet", "⟨S²⟩_in_ωB97M-V": 0.75, "in_ωB97X-D3(BJ)": {"parts": [{"part": "Hf", "count": 1, "Hirshfeld_charge_e": 0.85, "Hirshfeld_spin": 0.97}, {"part": "F", "count": 3, "distances_Å": {"Hf–F": 1.911}, "Hirshfeld_charge_e": -0.28, "Hirshfeld_spin": 0.01}], "angles_degrees": {"F–Hf–F": [120]}, "zero_point_energy_eV": 0.14, "harmonic_wavenumbers_cm⁻¹": "47 144 145 638 638 646", "atoms_Å": "Hf 0.000 0.000 0.000; F 0.922 -1.118 -1.246; F 0.020 1.898 -0.223; F -0.940 -0.779 1.470"}}, {"species": "HfF3⁺", "spin": "singlet", "starts_relaxed": {"by the learned potential": 22, "by DFT": 7}, "in_ωB97X-D3(BJ)": {"parts": [{"part": "Hf", "count": 1, "Hirshfeld_charge_e": 1.54}, {"part": "F", "count": 3, "distances_Å": {"Hf–F": 1.847}, "Hirshfeld_charge_e": -0.18}], "angles_degrees": {"F–Hf–F": [110]}, "zero_point_energy_eV": 0.167, "harmonic_wavenumbers_cm⁻¹": "121 176 182 727 728 753", "atoms_Å": "Hf 0.000 0.000 0.000; F 0.290 -1.030 -1.506; F -0.443 1.726 -0.486; F -1.347 -0.738 1.026"}}, {"species": "HfF3⁻", "spin": "singlet", "spins_relaxed": ["singlet", "triplet"], "starts_relaxed": {"by the learned potential": 36, "by DFT": 9}, "in_ωB97X-D3(BJ)": {"parts": [{"part": "Hf", "count": 1, "Hirshfeld_charge_e": 0.04}, {"part": "F", "count": 3, "distances_Å": {"Hf–F": 1.947}, "Hirshfeld_charge_e": -0.35}], "angles_degrees": {"F–Hf–F": [120]}, "zero_point_energy_eV": 0.124, "harmonic_wavenumbers_cm⁻¹": "85 100 101 566 567 578", "atoms_Å": "Hf 0.000 0.000 0.000; F 0.953 -1.137 -1.260; F -0.001 1.932 -0.244; F -0.949 -0.805 1.498"}}], "run_times": ["ωB97X-D3(BJ) relaxations of a neutral species, with its vibrations, and its single points in four functionals and with spin–orbit coupling, and its ions at that structure, its Hartree–Fock orbitals and its dipole in small fields, in PySCF, 3 runs (1 to 4 atoms): 14 to 460 s each on 4 vCPUs (AMD EPYC).", "CCSD(T) in a quadruple-zeta basis, in PySCF, 6 runs (4 atoms): 70 to 132 s each on 16 vCPUs (AMD EPYC, Intel Xeon).", "search over the ions' shapes, conformers and spins, with the learned potential OrbMol-v2, 2 runs (3 to 4 atoms): 18 to 23 s each on 4 vCPUs (AMD EPYC).", "ωB97X-D3(BJ) relaxations of a cation, with its vibrations, and its single points in four functionals and with spin–orbit coupling, in PySCF, 3 runs (1 to 4 atoms): 10 to 298 s each on 4 vCPUs (AMD EPYC).", "ωB97X-D3(BJ) relaxations of an anion, with its vibrations, and its single points in four functionals and with spin–orbit coupling, in PySCF, 3 runs (1 to 4 atoms): 13 to 387 s each on 4 vCPUs (AMD EPYC).", "CCSD(T) in a quadruple-zeta basis, in PySCF, 3 runs (3 atoms): 149 to 410 s each on 8 vCPUs (AMD EPYC).", "CCSD(T) in a quadruple-zeta basis, in PySCF, 3 runs (1 atoms): 7 to 8 s each on 4 vCPUs (AMD EPYC)."]}